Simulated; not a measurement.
{"formula": "ScRh5Al4", "space_group": "P4/mmm", "property": "electric field gradients and quadrupole couplings", "method": {"name": "r²SCAN", "program": "dft", "known_error": "In our tests on 74 crystals, 83 quadrupole couplings of various elements lay typically 10% from the measured ones, and within 25% four times in five, though small ones can be far off."}, "notes": ["The gradients are for atoms at rest. Vzz is the tensor's principal value of largest size. A coupling is the size of eQVzz/h, for the isotope's tabulated quadrupole moment Q (Stone, IAEA, INDC(NDS)-0833, 2021). A site's number counts its element's sites in the structure's order."], "caution": "Some of these results are doubtful; see the notes after them.", "values": {"sites": {"Sc": {"Vzz_1e21_V_per_m2": 0.26, "asymmetry": 0.0, "isotope": "45Sc", "quadrupole_coupling_size_MHz": 1.36, "highest_NQR_line_MHz": 0.292}, "Rh1": {"Vzz_1e21_V_per_m2": -2.66, "asymmetry": 0.0}, "Rh2": {"Vzz_1e21_V_per_m2": 2.99, "asymmetry": 0.0}, "Rh3": {"Vzz_1e21_V_per_m2": -2.62, "asymmetry": 0.0}, "Al1": {"Vzz_1e21_V_per_m2": -0.52, "asymmetry": 0.0, "Vzz_axis": "along c", "isotope": "27Al", "quadrupole_coupling_size_MHz": 1.86, "highest_NQR_line_MHz": 0.557}, "Al2": {"Vzz_1e21_V_per_m2": 0.0}}}, "structure": {"cell": {"a": 3.017, "c": 15.219}, "sites": [["Sc", "1a", 0, 0, 0], ["Rh", "1d", 0.5, 0.5, 0.5], ["Rh", "2h", 0.5, 0.5, 0.1125], ["Rh", "2h", 0.5, 0.5, 0.3063], ["Al", "2g", 0, 0, 0.2073], ["Al", "2g", 0, 0, 0.4027]], "relaxed_in": "r²SCAN", "starting_structure": "a calculated one from the Alexandria database"}, "ground_state": {"method": "r²SCAN", "program": "dft", "energy_above_hull_meV_per_atom": 36, "magnetic_order": "none"}, "notes_on_the_results": {"notes": ["By Löwdin's projections, Al1's p orbital along the axis of Vzz holds 0.79 electrons, and the two across it 0.72 each on average. These counts move charge from anions to cations, so they compare only between sites with like neighbours, and to about 0.03 electron. In our tests an imbalance of under 0.2 electron followed the gradient poorly.", "At Al2, Vzz is under 0.005 in size, and is counted as zero.", "At Sc, Rh1, Rh2 and Rh3, a coarser mesh of k-points may change the gradient by up to a quarter, or by 0.04 × 10²¹ V/m² where it is small."]}, "run_times": {"this_property": ["r²SCAN single point with electric field gradients (10 atoms, 2,888 k-points): 9 s on 16 vCPUs (AMD EPYC).", "r²SCAN single point with electric field gradients (10 atoms, 1,350 k-points): 25 s on 4 vCPUs (AMD EPYC).", "r²SCAN single point (10 atoms, 676 k-points): 20 s on 4 vCPUs (AMD EPYC).", "Together these used 5.4 vCPU-minutes."]}}